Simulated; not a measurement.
{"formula": "CsNa2TiCl6", "space_group": "P1", "property": "band gap", "method": {"name": "HSE06, without phonons or spin–orbit coupling", "program": "dft", "known_error": "In our tests on 44 magnetic insulators of 3d metals, HSE06 missed the measured gap, mostly an edge of absorption, by 0.7 eV on average, and was usually too wide."}, "notes": ["The least direct gap is taken within one spin.", "HSE06's band edges were sought on its k-mesh, at points where the ground state's bands lie at or near their edges, and where its own levels pointed to a narrower gap. So a place that symmetry doesn't fix is usually taken from those bands, and is only rough.", "Excitations within a partly filled d shell can absorb light far below this gap.", "Coordinates of k are in the reciprocal axes of the conventional cell.", "The remaining notes are on the crystal's structure and ground state.", "r²SCAN+U+rVV10 can choose the wrong magnetic order, or give one to a crystal that really has none.", "A U can give moments to a compound with one d electron that really has none, as it does the metal SrVO₃, and VO₂, whose ions really pair."], "caution": "The crystal's structure or ground state is in some doubt; see the notes after the results.", "structure": {"cell": {"a": 6.959, "b": 6.965, "c": 7.55, "alpha": 90.01, "beta": 117.63, "gamma": 119.76}, "sites": [["Cs", "1a", 0, 0, 0], ["Na", "1a", 0.5243, 0.265, 0.7808], ["Na", "1a", 0.5743, 0.7877, 0.3681], ["Ti", "1a", 0.8986, 0.4501, 0.3485], ["Cl", "1a", 0.0508, 0.4843, 0.1075], ["Cl", "1a", 0.0612, 0.2403, 0.563], ["Cl", "1a", 0.3176, 0.8304, 0.5584], ["Cl", "1a", 0.5418, 0.0569, 0.1092], ["Cl", "1a", 0.6238, 0.5676, 0.1078], ["Cl", "1a", 0.7393, 0.5091, 0.5659]], "relaxed_in": "r²SCAN+U+rVV10 (U = 1.4 eV on Ti)", "starting_structure": "a calculated one from the Alexandria database"}, "values": {"band_gap_eV": 2.78, "gap_type": "indirect, but nearly direct", "valence_top_at": "near k = (−0.49, 0.2, 0.62)", "conduction_bottom_at": "zone-boundary point k = (0.5, 0, −0.5)", "least_direct_gap_eV": 2.79, "least_direct_gap_at": "zone-boundary point k = (0.5, 0, −0.5)", "sizes_of_the_largest_moments_within_atomic_spheres_μB": {"Ti": 0.84}}, "ground_state": {"method": "r²SCAN+U+rVV10", "program": "dft", "energy_above_hull_meV_per_atom": 73, "band_gap_eV": 1.76, "magnetic_order": "ferromagnetic", "kind_of_order_is_decided_in_this_method": false}, "notes_on_the_results": {"notes": ["At their nearest, the two edges' k-points lie 0.29 Å⁻¹ apart.", "Both edges belong to the majority spin.", "The remaining notes are on the crystal's structure and ground state.", "The magnetic order is undecided, since the lowest states are too close to rank with confidence.", "The gap depends on the order: in r²SCAN+U+rVV10 and on the same k-points, another state, with opposed spins and no net moment, has a gap that is 0.08 eV wider."]}, "run_times": {"this_property": ["HSE06 single point with band energies (10 atoms, 3×3×3 k-mesh, bands at 8 k-points, spin-polarised): 37 s on 16 vCPUs (AMD EPYC)."]}}